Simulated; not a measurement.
{"formula": "ZrRhAs", "space_group": "F-43m", "property": "lattice thermal conductivity", "of": {"temperature_K": 600}, "method": {"name": "the phonons' Boltzmann equation with three-phonon, four-phonon and isotope scattering, and wave-like tunnelling between branches, on forces from r²SCAN", "program": "The DFT code, phono3py 4.13 and FourPhonon 1.3, with our own scripts for the force constants", "known_error": "In our test of r²SCAN near 300 K on 44 crystals that are bonded in three dimensions, it lay typically 13% above single crystals' measured values and 50% above polycrystals', and one in ten was off by a factor of 2."}, "notes": ["The conductivity is a mean over directions, for the perfect lattice as it is at 0 K, whether or not that survives to this temperature.", "The force constants were fitted to the forces in 78 randomly displaced supercells, with Born charges found by perturbation theory with r²SCAN.", "The strongest bonds set the cubic forces' share, which says little of a loosely held atom.", "The carriers' medians are weighted by the heat that each mode carries, and that of the free path needn't be the product of the other two. These medians follow whichever modes still carry the heat, so more scattering can raise them.", "Branches are counted from the lowest at each wavevector.", "The phonons' mesh has 4,913 wavevectors, and a listed mode's share of the heat is that of all its equivalent wavevectors together. The modes nearest Γ also stand for the longer waves that the mesh misses, so their shares, and those of the lowest frequencies, depend on the mesh.", "Tunnelling between branches is in the conductivity, and is left out of the shares of the heat and of the medians.", "The grains' walls are taken to scatter every phonon.", "The crystal is taken as perfectly ordered, and any mixing of its elements on one kind of site, as in a solid solution, would usually lower the conductivity, and greatly if their masses differ widely.", "Wavevectors q are in the reciprocal axes of the conventional cell.", "The remaining notes are on the crystal's structure and ground state.", "The gap in r²SCAN is typically 20 to 30% too narrow, by our tests."], "caution": "The crystal's structure or ground state is in some doubt; see the notes after the results.", "values": {"conductivity_W_per_m_K": 11, "isotopically_pure_conductivity_W_per_m_K": 11, "conductivity_in_100_nm_grains_W_per_m_K": 8.0, "frequency_below_which_heat_is_carried_in_100_nm_grains_cm-1": {"50%": 110, "90%": 173}, "percent_of_heat_by_the_lowest_three_branches_in_100_nm_grains": 84, "lattice_thermal_diffusivity_mm2_per_s": 4.9, "isochoric_heat_capacity_MJ_per_m3_K": 2.18, "heat_carriers": {"median_free_path_nm": 21, "median_speed_km_per_s": 2.7, "median_lifetime_ps": 7.1, "percent_of_heat_capacity_that_carries_half_the_heat": 4.5}, "frequency_below_which_heat_is_carried_cm-1": {"50%": 101, "90%": 168}, "percent_of_heat_by_frequency_cm-1": {"0 to 20": 5, "20 to 40": 11, "40 to 60": 11, "60 to 80": 9, "80 to 100": 13, "100 to 120": 16, "120 to 140": 12, "140 to 160": 9, "160 to 180": 8, "180 to 200": 3, "over 200": 3}, "percent_of_heat_by_branch": {"1": 24, "2": 26, "3": 37, "4": 4, "5": 3, "6": 3, "7 to 9": 2}, "modes_that_carry_the_most_heat": [{"branch": 3, "at": "q = (1/17, 1/17, 1/17)", "equivalent_wavevectors": 8, "frequency_cm-1": 32, "speed_km_per_s": 5.6, "lifetime_ps": 54, "percent_of_heat": 3.5}, {"branch": 3, "at": "q = (3/17, 1/17, 1/17)", "equivalent_wavevectors": 24, "frequency_cm-1": 58, "speed_km_per_s": 5.3, "lifetime_ps": 19, "percent_of_heat": 2.3}, {"branch": 3, "at": "q = (2/17, 0, 0)", "equivalent_wavevectors": 6, "frequency_cm-1": 34, "speed_km_per_s": 5.2, "lifetime_ps": 48, "percent_of_heat": 1.9}, {"branch": 3, "at": "q = (2/17, 2/17, 0)", "equivalent_wavevectors": 12, "frequency_cm-1": 51, "speed_km_per_s": 5.4, "lifetime_ps": 23, "percent_of_heat": 1.6}, {"branch": 1, "at": "q = (1/17, 1/17, 1/17)", "equivalent_wavevectors": 8, "frequency_cm-1": 15, "speed_km_per_s": 2.7, "lifetime_ps": 95, "percent_of_heat": 1.4}, {"branch": 2, "at": "q = (1/17, 1/17, 1/17)", "equivalent_wavevectors": 8, "frequency_cm-1": 15, "speed_km_per_s": 2.7, "lifetime_ps": 95, "percent_of_heat": 1.4}, {"branch": 3, "at": "q = (5/17, 3/17, 1/17)", "equivalent_wavevectors": 48, "frequency_cm-1": 101, "speed_km_per_s": 4.7, "lifetime_ps": 8.0, "percent_of_heat": 1.4}, {"branch": 3, "at": "q = (4/17, 2/17, 0)", "equivalent_wavevectors": 24, "frequency_cm-1": 77, "speed_km_per_s": 5.1, "lifetime_ps": 11, "percent_of_heat": 1.2}], "heat_capacity_weighted_anharmonic_linewidth_percent_of_frequency": 0.72, "cubic_forces_at_classical_thermal_displacements_percent_of_harmonic": 18, "four_phonon_percent_of_heat_carrying_phonons_scattering": 12, "tunnelling_percent_of_conductivity": 1}, "structure": {"cell": {"a": 6.072}, "sites": [["Zr", "4a", 0, 0, 0], ["Rh", "4c", 0.25, 0.25, 0.25], ["As", "4b", 0.5, 0.5, 0.5]], "relaxed_in": "r²SCAN", "starting_structure": "a calculated one, made by putting other elements into a structure from the Materials Project or the Crystallography Open Database and relaxing it with the learned potential PET-OMat"}, "ground_state": {"method": "r²SCAN", "program": "dft", "energy_above_hull_meV_per_atom": 9, "magnetic_order": "none"}, "notes_on_the_results": {"notes": ["The conductivity would be 18% higher without four-phonon scattering, and 2% lower in the relaxation-time approximation.", "Our own correction for the longest sound waves, which phono3py's mesh samples poorly, gives 5% of the conductivity.", "By the fitted force constants, the lowest optical mode at Γ is 192 cm⁻¹, with 72% of its kinetic energy on As and 20% on Rh; and the lowest mode of the waves that double the cell, at L, is 101 cm⁻¹, moving the atoms mostly across the wavevector, with 56% of its kinetic energy on Rh, 29% on Zr and 14% on As. A mode can be low because its atoms are heavy, so these shares needn't show which atom is held most loosely.", "A separate calculation of its harmonic spectrum, by frozen waves, found no imaginary mode at its own wavevectors.", "The remaining notes are on the crystal's structure and ground state.", "The crystal lies 9 meV per atom above another structure of this formula, one built by analogy with a form of ZrRhP, in space group Pnma."]}, "run_times": {"this_property": ["Drawing of randomly displaced supercells: 1 s on 4 vCPUs (AMD EPYC).", "r²SCAN single point, 76 runs: from 13 s (21 atoms, 16 k-points) to 33 s (24 atoms, 24 k-points) on 4 vCPUs (AMD EPYC), summing to 26 min.", "r²SCAN single point, 6 runs (30 atoms): from 11 s (3×3×3 k-mesh) to 16 s (36 k-points) on 16 vCPUs (AMD EPYC), summing to 80 s.", "r²SCAN DFPT permittivity and Born charges with their ground state (3 atoms, 7×7×7 k-mesh, further k-points of its own for the field's response): 7 s on 4 vCPUs (AMD EPYC 9R45).", "phono3py and FourPhonon, phonon Boltzmann transport with three-phonon scattering and randomly sampled four-phonon processes, after a fit of force constants to given forces (3 atoms, 4,913 three-phonon q-points): 92 s on 16 vCPUs (AMD EPYC).", "Together these used 2.5 vCPU-hours."]}}